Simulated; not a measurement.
{"formula": "BaIn2CrF8", "space_group": "P-1", "property": "relaxed structure and formation energy", "method": {"name": "r²SCAN+U (U = 1 eV on Cr)", "program": "dft", "known_error": "On oxides and halides with a U in our tests, it missed measured formation enthalpies by 0.03 eV per atom and volumes by 1% on average. Its competing phases and elements may have used any of our builds. Put on one zero, their energies agreed within 0.13 meV per atom in nine of ten, but about one magnetic run in fifty ended in another state."}, "notes": ["The hull is built from a list of measured and predicted phases of these elements, in the same method. Most of those were relaxed by a learned potential and then loosely by DFT, which in a few left the potential's cell as it was.", "The energies of the metals with a U, and of O₂, F₂ and Cl₂, each have a shift that is fitted to measured formation enthalpies.", "In our tests on fluorides of Cr and Co, the method favoured the metal's higher valence by about 0.2 eV per metal atom, which bears on the energy above the hull.", "A label such as F1 counts that element's sites, in the structure's order.", "The formation energy is relative to bcc Ba, tetragonal In, Cr's fitted energy and F₂'s fitted energy.", "Our list of phases has no other structure of this formula, so none was compared.", "In our tests on five chlorides and bromides, the gap in r²SCAN with a U was up to 1.5 eV too narrow. We have tested no fluoride, whose gap may be several eV too narrow.", "r²SCAN+U can choose the wrong magnetic order, or give one to a crystal that really has none."], "caution": "Some of these results are doubtful; see the notes after them.", "structure": {"cell": {"a": 6.334, "b": 4.317, "c": 7.589, "alpha": 80.39, "beta": 77.21, "gamma": 74.98}, "sites": [["Ba", "1a", 0, 0, 0], ["In", "2i", 0.4315, 0.4305, 0.6804], ["Cr", "1b", 0, 0, 0.5], ["F", "2i", 0.0678, 0.6041, 0.6665], ["F", "2i", 0.2221, 0.836, 0.2864], ["F", "2i", 0.3468, -0.0366, 0.7217], ["F", "2i", 0.2861, 0.4117, 0.9516]], "relaxed_in": "r²SCAN+U (U = 1 eV on Cr)", "before_relaxation": {"source": "a calculated one from the Alexandria database", "space_group": "P-1", "cell": {"a": 5.568, "b": 5.612, "c": 7.226, "alpha": 86.42, "beta": 84.56, "gamma": 80.98}, "sites": [["Ba", "1a", 0, 0, 0], ["In", "2i", 0.416, 0.4157, 0.6755], ["Cr", "1b", 0, 0, 0.5], ["F", "2i", 0.0859, 0.672, 0.7281], ["F", "2i", 0.2298, 0.8334, 0.296], ["F", "2i", 0.2638, 0.0964, 0.6375], ["F", "2i", 0.3557, 0.3057, 0.9523]]}}, "values": {"formation_energy_eV_per_atom": -2.969, "energy_above_hull_meV_per_atom": 82, "band_gap_eV": 2.61, "gap_is_direct": true, "least_direct_gap_eV": 2.61, "density_g_per_cm3": 4.88, "volume_Å3_per_atom": 16.18, "magnetic_order": "ferromagnetic", "kind_of_order_is_decided_in_this_method": false, "net_moment_μB_per_formula_unit": 4.0, "dimensions_of_bonding": 3, "is_polar": false, "nearest_neighbours_Å": {"Cr–F": 1.96, "In–F": 2.06, "Ba–F": 2.68}, "neighbours": {"Ba": "10 F (8 at 2.68 to 2.78 and 2 at 3.18 Å) [2 more F at 3.36 Å]", "In": "5 F at 2.06 to 2.28 Å and 1 In at 2.70 Å", "Cr": "4 F (2 at 1.96 and 2 at 1.99 Å) [CrF₄ square, angles 84 to 96°]", "F1": "1 Cr at 1.96 Å, 1 In at 2.25 Å (Cr–F–In 114°) and 1 Ba at 3.18 Å", "F2": "1 Cr at 1.99 Å, 1 In at 2.25 Å (Cr–F–In 120°) and 1 Ba at 2.74 Å", "F3": "2 In at 2.17 and 2.28 Å (151° apart) and 1 Ba at 2.68 Å", "F4": "1 In at 2.06 Å and 2 Ba at 2.74 and 2.78 Å"}, "shortest_distances_of_other_pairs_Å": {"In–Cr": 3.53, "Ba–Cr": 3.79, "Ba–In": 3.87}, "lowest_mixture_of_other_formulas": [{"formula": "BaCrF5", "space_group": "P2_12_12_1", "share_of_atoms": 0.583, "formation_energy_eV_per_atom": -3.615, "structure_is_from": "the Materials Project"}, {"formula": "InF2", "space_group": "C2/c", "share_of_atoms": 0.375, "formation_energy_eV_per_atom": -2.512, "structure_is_from": "Alexandria"}, {"formula": "In", "share_of_atoms": 0.042}], "energy_above_that_mixture_meV_per_atom": 82}, "notes_on_the_results": {"notes": ["DFT reaches this structure both by itself and after a learned potential has taken the relaxation's first steps. No distortion of lower symmetry was looked for, except any that an order of spins or orbitals brings, so the crystal may be unstable against one.", "The lowest orders that were compared lie within 1 meV per magnetic atom of each other, so in this method the crystal would order only below about 10 K, if at all, unless other pairs of spins couple more strongly.", "The crystal's relaxation moved far from the starting structure.", "Through its 10 F, Ba shares faces with 2 In, edges with 2 Ba, 2 In and 2 Cr, and corners with 2 In. Through its 5 F, In shares a face with 1 Ba, an edge with 1 Ba, and corners with 1 Ba, 2 In (In–F–In 151°) and 2 Cr. Through its 4 F, Cr shares edges with 2 Ba, and corners with 4 In.", "The magnetic order is undecided, since the lowest states are too close to rank with confidence.", "The gap depends on the order: in r²SCAN+U and on the same k-points, another state, with opposed spins and no net moment, has a gap that is 0.05 eV wider.", "Occupations of the d shells' natural orbitals, out of 1 for each spin, with U = 1 eV on Cr: Cr, majority 0.99 × 2, 0.98, 0.93, 0.19 and minority 0.14, 0.06, 0.04 × 2, 0.03.", "The electrons with a U may settle in several states, and this is the lowest that a search found in this cell.", "The band gap is direct, at the zone-boundary point k = (0, 0, 0.5). Both edges of the gap belong to the majority spin. Here k is in the reciprocal axes of the conventional cell."]}, "run_times": {"relaxation_and_ground_state": ["The learned potential PET-OMat, first guess at the structure, which DFT may not use (12 atoms): 13 s on 4 vCPUs (AMD EPYC).", "r²SCAN+U single point, 10 runs (12 atoms, spin-polarised): from 13 s (30 k-points, light settings) to 27 s (60 k-points, light settings) on 4 vCPUs (AMD EPYC), summing to 3.5 min.", "r²SCAN+U single point, 16 runs (spin-polarised): from 10 s (24 atoms, 30 k-points, light settings) to 28 s (24 atoms, 108 k-points) on 16 vCPUs (AMD EPYC), summing to 4.5 min.", "r²SCAN+U search for the lowest filling of the orbitals, 3 runs (12 atoms, spin-polarised, light settings): from 11 s (12 k-points) to 12 s (18 k-points) on 4 vCPUs (AMD EPYC), summing to 35 s.", "r²SCAN+U relaxation, 4 runs (12 atoms, spin-polarised): from 9 s (40 k-points, 2 steps) to 47 s (48 k-points, 24 steps) on 16 vCPUs (AMD EPYC), summing to 1.7 min.", "r²SCAN+U single point with band energies, 3 runs (12 atoms, 216 k-points, spin-polarised): from 20 s (bands at 24 k-points) to 30 s (bands at 185 k-points) on 16 vCPUs (AMD EPYC), summing to 78 s.", "Together these used 2.3 vCPU-hours."]}}